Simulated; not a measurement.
{"formula": "CrRh4ZnGa2", "space_group": "P4/mmm", "property": "magnetic ground state among collinear orders", "method": {"name": "r²SCAN", "program": "dft", "known_error": "On metals of V to Ni other than oxides and halides in our tests, it told rightly whether a magnet has a net moment or is an antiferromagnet in 82 of 96, made strong magnets' net moments 14% too large on average, and gave moments to 13 of 22 that have no magnetic order. Its competing phases and elements may have used one too. Put on one zero, their energies agreed within 0.13 meV per atom in nine of ten, but about one magnetic run in fifty ended in another state."}, "notes": ["The moments are spins alone, and a site's is that within a sphere whose radius is about 0.4 of its atom's shortest bond.", "Plain r²SCAN's moments in the antiferromagnetic metals that we tested were about right where the measured ones are large, but 1 to 2 μB too high where those are about 2 μB or less. Plain r²SCAN also gives moments, small or large, to many metals that have no magnetic order."], "caution": "Some of these results are doubtful; see the notes after them.", "structure": {"cell": {"a": 4.234, "c": 6.001}, "sites": [["Cr", "1a", 0, 0, 0], ["Rh", "4i", 0, 0.5, 0.2496], ["Zn", "1d", 0.5, 0.5, 0.5], ["Ga", "1b", 0, 0, 0.5], ["Ga", "1c", 0.5, 0.5, 0]], "relaxed_in": "r²SCAN", "starting_structure": "a calculated one from the Open Quantum Materials Database"}, "values": {"magnetic_order": "antiferromagnetic", "kind_of_order_is_decided_in_this_method": true, "net_moment_μB_per_formula_unit": 0.0, "site_moments_μB": {"Cr": [2.78, -2.78]}, "list_of_orders": [{"order": "the ground state's order (spins opposed in half of the Cr–Cr pairs at 4.24 Å and all at 5.99 Å)", "energy_meV_per_magnetic_atom": -51}, {"order": "spins opposed in all of the Cr–Cr pairs at 4.24 Å and 1/3 at 5.99 Å", "energy_meV_per_magnetic_atom": -50}, {"order": "spins opposed in half of the Cr–Cr pairs at 4.24 Å and 2/3 at 5.99 Å", "energy_meV_per_magnetic_atom": -49}, {"order": "spins opposed in none of the Cr–Cr pairs at 4.24 Å and 1/3 at 5.99 Å", "energy_meV_per_magnetic_atom": -20}, {"order": "parallel spins", "energy_meV_per_magnetic_atom": 0}]}, "ground_state": {"method": "r²SCAN", "program": "dft", "energy_above_hull_meV_per_atom": 0}, "notes_on_the_results": {"notes": ["By their coarse meshes of k-points, the list's energies can be several meV off.", "Spins are opposed in half of the Cr–Cr pairs at 4.23 Å and in all at 5.99 Å. The spins form alternating (101) layers, 3.5 Å apart.", "This is the lowest state found from seven collinear starts. The list's distances and energies, per Cr, are from rougher runs with fewer k-points, on the structure relaxed from parallel spins. With the two compared states relaxed and with the full k-points, this state lies 50 meV per Cr below parallel spins. The list leaves out further states, from −14.7 up."]}}